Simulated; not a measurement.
{"formula": "Sc6TeO12", "space_group": "R-3", "property": "Seebeck coefficient against doping and temperature", "of": {"carriers": "electrons"}, "method": {"name": "Boltzmann equation at a constant relaxation time, on r²SCAN's bands with spin–orbit coupling", "program": "The DFT code and BoltzTraP2 26.3.1"}, "notes": ["BoltzTraP2 interpolated the bands from 126 k-points that symmetry leaves distinct, and misses further points near the edges by about 3 meV.", "Each mass is that of one parabolic band with as many electrons and the same conductivity or Seebeck coefficient.", "The values without an axis are for grains of all orientations side by side.", "While one sign of carrier conducts, the coefficient depends on how the relaxation time changes with energy, and not on its length. The second set of values has scattering in proportion to the density of states, which in doped crystals missed measurements by more, nearly always falling short, and sometimes had the wrong sign.", "The highest power factor is sought among the dopings of 10¹⁷ to 10²¹ per cm³ that give the coefficient the carriers' own sign, and leave the Fermi level within 0.5 eV of the gap.", "Doping only moves the Fermi level in the static crystal's bands, which is crude at 10²¹ per cm³. Phonon drag and polarons are left out, and whether the crystal can be so doped or so heated isn't calculated.", "The remaining notes are on the crystal's structure and ground state.", "The gap in r²SCAN is typically 20 to 30% too narrow, by our tests."], "caution": "Some of these results are doubtful; see the notes after them.", "structure": {"cell": {"a": 9.253, "c": 8.734}, "sites": [["Sc", "18f", 0.0342, 0.2491, 0.64], ["Te", "3a", 0, 0, 0], ["O", "18f", 0.0252, 0.2182, 0.3959], ["O", "18f", 0.0286, 0.1881, 0.8821]], "relaxed_in": "r²SCAN", "starting_structure": "a calculated one from the Materials Cloud three-dimensional crystals database, as copied in the data set Massive Atomic Diversity"}, "values": {"net_doping_per_cm3": [1e+18, 1e+19, 1e+20, 1e+21], "seebeck_coefficient_microvolt_per_K": {"300 K": [-628, -430, -239, -91], "600 K": [-720, -522, -325, -140], "900 K": [-754, -556, -357, -159]}, "seebeck_coefficient_with_scattering_by_density_of_states_microvolt_per_K": {"300 K": [-566, -369, -179, -20], "600 K": [-656, -458, -261, -78], "900 K": [-704, -505, -307, -114]}, "seebeck_coefficient_by_axis_microvolt_per_K": {"a": {"300 K": [-617, -419, -226, -64], "600 K": [-695, -497, -299, -109], "900 K": [-729, -531, -333, -133]}, "c": {"300 K": [-706, -509, -317, -165], "600 K": [-795, -597, -398, -198], "900 K": [-802, -604, -404, -198]}}, "conductivity_over_relaxation_time_1e18_per_ohm_m_s": {"300 K": [0.011, 0.11, 1.1, 8.3], "600 K": [0.0077, 0.077, 0.76, 6.2], "900 K": [0.0056, 0.055, 0.55, 4.7]}, "conductivity_over_relaxation_time_by_axis_1e18_per_ohm_m_s": {"a": {"300 K": [0.015, 0.14, 1.4, 9.2], "600 K": [0.0087, 0.087, 0.84, 6.1], "900 K": [0.0055, 0.055, 0.54, 4.2]}, "c": {"300 K": [0.0043, 0.043, 0.45, 6.5], "600 K": [0.0059, 0.059, 0.6, 6.4], "900 K": [0.0056, 0.056, 0.56, 5.6]}}, "fermi_level_above_the_conduction_band_bottom_eV": {"300 K": [-0.13, -0.07, 0.0, 0.1], "600 K": [-0.32, -0.2, -0.08, 0.06], "900 K": [-0.54, -0.36, -0.18, 0.02]}, "conductivity_mass_in_electron_masses": {"300 K": [2.5, 2.5, 2.6, 3.4], "600 K": [3.6, 3.6, 3.7, 4.5], "900 K": [5.1, 5.1, 5.2, 6.0]}, "seebeck_mass_in_electron_masses": {"300 K": [2.8, 2.8, 2.9, 3.2], "600 K": [2.9, 2.9, 2.9, 2.8], "900 K": [2.5, 2.5, 2.5, 2.2]}, "highest_power_factor_over_relaxation_time_1e10_W_per_m_K2_s": {"300 K": 7.5, "600 K": 13, "900 K": 12}, "doping_at_that_power_factor_per_cm3": {"300 K": 4e+20, "600 K": 6e+20, "900 K": 7e+20}, "seebeck_coefficient_at_that_power_factor_microvolt_per_K": {"300 K": -146, "600 K": -178, "900 K": -196}, "gap_of_these_bands_eV": 4.31}, "ground_state": {"method": "r²SCAN", "program": "dft", "energy_above_hull_meV_per_atom": 0, "magnetic_order": "none"}, "notes_on_the_results": {"notes": ["The bands have a gap of 4.31 eV, against a gap of 4.31 eV without spin–orbit coupling.", "Within 0.3 eV of their bottom, the conduction bands have minima at Γ (one valley) and at the zone-boundary point k = (0, 1, 0.5) (one valley, 0.12 eV higher). Here k is in the reciprocal axes of the conventional cell. Valleys with a barrier of under 15 meV between them count as one."], "on_the_method": {"known_error": "In our only tests with gaps over 1 eV in r²SCAN, on three oxides and TiCoSb, whose gaps reach 2.2 eV, it fell short of all 14 measured coefficients, typically by a third."}}, "run_times": {"this_property": ["r²SCAN+SOC single point with band energies, 3 runs (19 atoms, 54 k-points): from 10 s (bands at 3 k-points) to 54 s (bands at 123 k-points) on 16 vCPUs (AMD EPYC), summing to 78 s.", "BoltzTraP2, band interpolation and Boltzmann transport (19 atoms, 18 bands, 126 irreducible k-points): 5 s on 4 vCPUs (AMD EPYC).", "BoltzTraP2, band interpolation and search for valleys (19 atoms, 18 bands, 126 irreducible k-points): 3 s on 4 vCPUs (AMD EPYC).", "Together these used 21 vCPU-minutes."]}}